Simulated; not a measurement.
{"formula": "Zr11VO24", "space_group": "Pmm2", "property": "Bader charges", "method": {"name": "r²SCAN+U (U = 1 eV on V), with Bader's analysis of the density", "program": "our DFT code", "known_error": "In our tests on over 100 crystals, our DFT code's and VASP's mean charges of an element differed by 0.01 e in the median, and by about 0.3 e at most, in perchlorates, where our DFT code's match a calculation with all the electrons."}, "notes": ["Sites are numbered by element in the order of the structure's list, and are given only where an element's atoms differ by 0.05 e or more.", "A Bader charge is not an oxidation state: in a salt it's usually smaller, and in an alloy it also counts how the atoms share the space.", "Our own script averages the atoms' charges, and gives any maximum of the density on a bond between two like atoms of a non-metal or metalloid to those atoms.", "The remaining notes are on the crystal's structure and ground state.", "r²SCAN+U can choose the wrong magnetic order, or give one to a crystal that really has none.", "A U can give moments to a compound with one d electron that really has none, as it does the metal SrVO₃, and VO₂, whose ions really pair."], "caution": "The crystal's structure or ground state is in some doubt; see the notes after the results.", "values": {"mean_charges_e": {"Zr": 2.7, "V": 2.21, "O": -1.33}, "charges_of_unlike_sites_e": {"O1": -1.36, "O2": -1.36, "O3": -1.34, "O4": -1.33, "O5": -1.3, "O6": -1.25, "O7": -1.35, "O8": -1.34, "O9": -1.28, "O10": -1.33, "O11": -1.35, "O12": -1.35}, "mean_basin_volumes_Å3": {"Zr": 9.9, "V": 7.4, "O": 12.0}}, "structure": {"cell": {"a": 7.225, "b": 10.686, "c": 5.226}, "sites": [["Zr", "1a", 0, 0, 0], ["Zr", "2f", 0.2555, 0.5, 0.4642], ["Zr", "2g", 0, 0.3344, 0.9618], ["Zr", "2h", 0.5, 0.3257, 0.9707], ["Zr", "4i", 0.2472, 0.1671, 0.4772], ["V", "1c", 0.5, 0, 0.9427], ["O", "1b", 0, 0.5, 0.1656], ["O", "1b", 0, 0.5, 0.6552], ["O", "1d", 0.5, 0.5, 0.1536], ["O", "1d", 0.5, 0.5, 0.6616], ["O", "2e", 0.2094, 0, 0.3048], ["O", "2e", 0.2686, 0, 0.8044], ["O", "2g", 0, 0.1573, 0.6864], ["O", "2g", 0, 0.1771, 0.1804], ["O", "2h", 0.5, 0.1447, 0.1534], ["O", "2h", 0.5, 0.1729, 0.6595], ["O", "4i", 0.2469, 0.333, 0.7689], ["O", "4i", 0.267, 0.3306, 0.2686]], "relaxed_in": "r²SCAN+U (U = 1 eV on V)", "starting_structure": "a calculated one from the Alexandria database"}, "ground_state": {"method": "r²SCAN+U", "program": "our DFT code", "energy_above_hull_meV_per_atom": 40, "magnetic_order": "ferromagnetic", "kind_of_order_is_decided_in_this_method": false}, "notes_on_the_results": {"notes": ["The remaining notes are on the crystal's structure and ground state.", "Another structure of this formula, one from the Materials Project in space group P1, lies 20 meV per atom below the crystal.", "The magnetic order is undecided, since the lowest states are too close to rank with confidence.", "The gap depends on the order: in r²SCAN+U and on the same k-points, another state, with opposed spins and no net moment, has a gap that is 0.10 eV wider."]}, "run_times": {"this_property": ["Our DFT code, r²SCAN+U single point with Bader charges (36 atoms, 120 k-points, spin-polarised): 83 s on 16 vCPUs (AMD EPYC)."]}}